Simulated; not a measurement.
{"formula": "MgCoTeO6", "space_group": "P-31c", "property": "magnetocrystalline anisotropy and orbital moments", "method": {"name": "r²SCAN with spin–orbit coupling, by second variation with a local stand-in for r²SCAN's exchange–correlation kernel in the spins' response", "program": "dft", "known_error": "Our tests hardly cover such a crystal, and so don't give its error."}, "notes": ["These values belong to the calculated collinear order, which may well not be the real one, and another order would have others.", "Orbital moments are means over a site's atoms, within atomic spheres, in second variation, and positive where parallel to the atom's spin.", "The finest k-mesh has 432 points, with 206 empty bands and a smearing of 0.05 eV.", "The anisotropy is for 0 K, and includes the dipolar energy. We haven't tested the orbital moments against measurements.", "The remaining notes are on the crystal's structure and ground state.", "In our tests on oxides, the gap in r²SCAN with a U missed measured ones by 0.5 eV on average, and was about as often too wide as too narrow.", "r²SCAN+U can choose the wrong magnetic order, or give one to a crystal that really has none."], "caution": "Some of these results are doubtful; see the notes after them.", "structure": {"cell": {"a": 4.929, "c": 9.02}, "sites": [["Mg", "2b", 0, 0, 0], ["Co", "2c", "1/3", "2/3", 0.25], ["Te", "2d", "2/3", "1/3", 0.25], ["O", "12i", 0.0084, 0.3584, 0.1358]], "relaxed_in": "r²SCAN+U (U = 2.3 eV on Co)", "starting_structure": "a calculated one from the Alexandria database"}, "values": {"anisotropy_constant_MJ_per_m3": 0.16, "anisotropy_energy_meV_per_magnetic_atom": 0.095, "easy_axis": "[0.15 0 1]", "hard_axis": "[120]", "direction_is_clear_of_the_known_error": null, "orbital_moments_μB": {"spins along [0.15 0 1]": {"Co": 0.01}, "spins along [1 0 −0.04]": {"Co": 0.05}}}, "ground_state": {"method": "r²SCAN+U", "program": "dft", "energy_above_hull_meV_per_atom": 46, "magnetic_order": "antiferromagnetic"}, "notes_on_the_results": {"notes": ["In the calculated order, spins are opposed in 2/3 of the Co–Co pairs at 4.93 Å and in 1/3 at 5.33 Å. The real crystal's pattern can be another.", "These values may be far off, even in sign, since it is an insulator whose Co has 3 of one spin's d orbitals, and 2 of the other's, over 80% full.", "Spin–orbit coupling is added to the collinear state by second variation. In r²SCAN the spin moments within atomic spheres are Co ±0.75, O 0.00 μB. This calculation leaves out the U, so its moments and gap differ from the ground state's. Without spin–orbit coupling, and on a rough k-mesh, the gap is about 0.5 eV.", "The easiest direction comes out as [0.15 0 1]. Spins along [1 0 −0.04] cost 0.095 meV per magnetic atom more, and along [120], the hardest, 0.116. The barrier between the first two is K = 0.161 MJ/m³. In our tests on insulators semilocal functionals have missed by as much as this K, so which direction is easiest is in some doubt. The order has less symmetry than the crystal, and this is for the domain whose spins are reversed by the shortest step along [110] and kept by that along a.", "In meV per magnetic atom, the energy along [1 0 −0.04] less that along [0.15 0 1] is made of +0.096 from spin–orbit coupling in second variation and −0.001 from the dipolar fields of every atom's moment, an anion's too (without a sample's shape). Half the change in each element's spin–orbit energy is Mg +0.000, Co +0.072, Te −0.010, O +0.018. That splits what two elements cause together equally between them, and would add up to the first part if second order were exact.", "The DFT code's own check of how the spins respond is poor here, so second variation may be far off a self-consistent result."]}, "run_times": {"this_property": ["r²SCAN single point with force-theorem magnetic anisotropy, 3 runs (36 atoms, spin-polarised): from 81 s (45 k-points) to 6.0 min (54 k-points, 432-point k-mesh for the non-self-consistent bands) on 16 vCPUs (AMD EPYC), summing to 8.9 min.", "pymatgen, Ewald sums of magnetic dipoles: 1 s on 4 vCPUs (Intel Xeon).", "Together these used 2.4 vCPU-hours."]}}